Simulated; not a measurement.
{"material": "amorphous SiO₂/largely crystalline HfO₂ with an oxide layer of 50% Ag and 50% Dy", "family": "dipole layers between amorphous silica and largely crystalline hafnia", "design": {"dopant": "Ag", "codopant": "Dy", "share": 50}, "added_cations_1e14_per_cm2": {"Ag": 3.63, "Dy": 3.63}, "method": "Learned potentials made this structure. NEP89 quenched the two films, and PET-MAD relaxed them, and then, with every mass set to 25 u, melted the middle of the stack at 5000 K, held it at 3200 K for 4.5 ps, cooled it to 1400 K in 9 ps and then to 100 K, and relaxed it. r²SCAN in our DFT code at 500 eV (PAW, Γ point, dipole correction) then relaxed it for up to 12 steps, towards 0.12 eV/Å. Atoms tagged 0 stayed where the potentials put them, and those tagged 2 moved as one body. The undoped stacks' and crystalline oxides' values were calculated beforehand in our DFT code, with the same PAW files. A threshold shift is the vacuum step of a blank, which is the same stack with a layer of HfO₂, less this stack's. The learned potential is poor for open 4f shells, so it melted Y in place of Dy, and only the DFT relaxation tells the two apart. There Dy is trivalent, with its 4f electrons held in the core, so their levels are left out of the gap.", "check_against_measurements": "This method missed its check: for six elements, differences between mean shifts were 0.32 V off, where 0.25 was allowed and predicting no change gives 0.44. That supports a large change's direction, and not its size. The other quantities are unchecked. No measured shift was compared for Ag. Measured with Dy alone, in other stacks: about −0.25 V from a 1 nm cap, of which an unknown share reached the interface (Van Elshocht et al., Journal of Vacuum Science and Technology B 27, 209, 2009).", "limits": "There is no silicon channel, gate metal or fixed charge, and the layer was put at the interface by hand. The potentials have no explicit long-range electrostatics. PET-MAD's energies favour large dipoles more than r²SCAN's do, so it probably exaggerates differences between layers. The slab's free faces can set its gap. The melt's height is fixed by an assumed volume for each oxide, which the added thickness mostly repeats.", "note": "This is one small glass. Its step scatters from glass to glass by 0.6 to 1.2 V, depending on the layer, so only the mean of many is a prediction. A state's shares are as our DFT code divides it among the atoms, and another division would give other shares.", "caution": "Some of these results are doubtful; see the notes after them.", "zero_of_the_shifts": "The blank only adds HfO₂ to HfO₂, which should shift nothing, yet its vacuum step lies 0.26 ± 0.05 V from that of the stack with no layer, for an unknown cause. So the zero of these shifts is unsure by about that much, and those from the blank were mostly more negative than the measured ones.", "threshold_shift_of_all_cells_V": {"mean": -0.834, "standard_error": 0.084, "cells": 120, "mean_from_the_stack_with_no_layer": -0.566}, "r2SCAN": {"vacuum_step_hafnia_less_silica_eV": -0.605, "slab_gap_eV": 2.777, "highest_filled_state_shares": {"O": 0.54, "Si": 0.01, "Hf": 0.01, "Ag": 0.43, "Dy": 0.01}, "lowest_empty_state_shares": {"O": 0.49, "Si": 0.06, "Hf": 0.04, "Ag": 0.36, "Dy": 0.05}, "threshold_shift_V": -1.091, "largest_force_left_eV_per_angstrom": 0.102, "dopants": {"Ag": {"effective_coordination_number": 3.47, "oxygen_bond_angstrom": 2.312, "share_of_its_oxygens_on_Si": 0.67, "share_of_its_oxygens_on_Hf": 0.33}, "Dy": {"effective_coordination_number": 4.68, "oxygen_bond_angstrom": 2.244, "share_of_its_oxygens_on_Si": 0.45, "share_of_its_oxygens_on_Hf": 0.65}}, "Si_O_Si_bridges": 44, "oxygens_on_one_Si": 9, "O_O_bonds": 0}, "structure_from_the_learned_potentials": {"cell_angstrom": [10.5, 10.5, 29.0], "elements": "O O O O O Si Si O O O O O O O Si O O Si O O O Si Si Si Si O O Si O O O Si O Si O O O O O O O Si O O O Si O Si O O Si Si O O Si O Si O O Si Si O O O Si O Si O O Si O Si O O O O Hf Hf O Hf Hf O O O O O O O O Hf O O Hf Hf O Hf O Hf Hf O O O Hf O Hf Hf O Hf O Hf O O O O Hf O Hf Hf O Hf O Hf O Hf O O O O O O O O O O O O O O O Hf Hf Hf O O O Ag O O Ag Ag O Dy Dy O Dy O Ag Dy O O", "tags": "0001000011000001111000010111010011111001001001101011111011010011100111102112122122111112222121222111112112221121221212221112111222121122212121121111111111111111", "positions_angstrom": [[8.595, 2.858, 5.278], [7.49, 2.323, 7.588], [4.572, 2.184, 7.872], [3.017, 0.258, 14.723], [8.938, 7.068, 8.529], [7.246, 3.088, 6.179], [4.482, 1.883, 6.283], [7.182, 4.684, 6.462], [0.204, 6.708, 15.012], [3.564, 0.558, 9.776], [0.291, 10.341, 7.942], [3.583, 8.041, 5.826], [9.866, 8.601, 6.236], [5.073, 6.066, 6.39], [10.054, 2.414, 5.88], [10.242, 4.71, 11.786], [2.241, 5.584, 12.157], [4.744, 1.605, 9.409], [4.413, 2.828, 10.394], [5.875, 2.416, 5.599], [7.478, 7.368, 6.428], [3.532, 6.531, 6.43], [8.811, 2.454, 8.51], [5.672, 8.198, 11.404], [6.568, 6.095, 6.965], [8.833, 3.651, 9.6], [3.241, 2.473, 12.841], [4.552, 2.871, 11.998], [2.935, 6.519, 7.951], [3.514, 5.177, 9.979], [10.207, 0.818, 5.542], [3.209, 9.513, 6.414], [4.719, 4.485, 12.276], [0.524, 8.882, 11.213], [2.023, 9.165, 10.624], [5.76, 10.07, 15.869], [9.041, 1.143, 9.445], [2.65, 5.409, 5.616], [6.499, 6.269, 8.586], [6.17, 0.983, 10.013], [4.184, 0.282, 6.038], [2.167, 3.931, 6.157], [1.017, 5.671, 9.737], [8.343, 9.506, 8.055], [10.048, 2.59, 7.49], [7.653, 6.873, 9.558], [5.798, 1.905, 12.431], [9.527, 10.202, 8.952], [8.156, 5.867, 10.706], [0.786, 3.398, 5.454], [3.766, 5.606, 11.526], [5.449, 0.889, 16.774], [9.902, 9.199, 10.127], [4.591, 8.598, 10.062], [0.859, 5.844, 11.352], [2.064, 4.099, 7.792], [3.353, 9.46, 9.609], [5.1, 2.197, 15.91], [1.741, 9.798, 5.818], [8.752, 4.418, 11.019], [8.673, 8.107, 7.26], [3.147, 9.31, 8.016], [0.371, 7.352, 11.697], [6.531, 7.779, 12.825], [9.16, 10.474, 13.224], [3.262, 2.797, 5.753], [2.335, 5.307, 8.862], [6.977, 8.081, 10.359], [5.491, 9.816, 11.977], [6.409, 0.61, 11.625], [9.592, 1.386, 13.829], [0.245, 10.005, 6.352], [3.87, 2.761, 23.655], [8.007, 3.801, 18.236], [10.25, 8.096, 17.983], [1.429, 2.76, 23.716], [0.924, 10.127, 18.512], [2.578, 4.51, 23.29], [9.078, 8.009, 21.701], [4.224, 6.232, 16.279], [10.49, 6.259, 22.191], [9.119, 9.764, 23.652], [5.405, 6.396, 20.107], [2.987, 5.89, 19.334], [8.894, 9.366, 14.412], [3.935, 0.387, 17.41], [1.338, 9.438, 16.502], [9.118, 2.764, 23.654], [6.677, 2.762, 23.709], [2.577, 1.009, 23.289], [6.358, 1.012, 21.891], [4.465, 7.893, 17.557], [7.824, 4.511, 23.283], [4.581, 4.734, 19.479], [1.429, 9.758, 23.714], [10.492, 2.761, 22.186], [9.081, 1.018, 21.698], [9.97, 8.275, 15.89], [4.173, 0.982, 19.435], [8.125, 6.319, 18.763], [5.32, 5.044, 17.677], [2.247, 8.509, 19.143], [2.577, 8.008, 23.292], [8.226, 7.433, 16.26], [3.343, 9.386, 16.087], [5.24, 6.262, 22.181], [6.354, 4.512, 21.892], [7.825, 8.01, 23.284], [0.088, 9.9, 12.447], [1.044, 5.181, 15.963], [3.83, 1.012, 21.704], [10.402, 6.313, 20.101], [6.678, 6.262, 23.707], [3.871, 9.764, 23.661], [1.292, 6.754, 18.678], [3.829, 8.015, 21.704], [4.151, 7.95, 19.512], [7.827, 1.012, 23.281], [1.106, 1.01, 21.9], [10.493, 9.759, 22.185], [4.891, 9.726, 20.043], [9.39, 4.515, 19.406], [2.225, 0.946, 19.198], [5.24, 2.761, 22.182], [7.676, 9.524, 19.382], [2.153, 6.682, 16.849], [0.326, 5.0, 17.858], [1.104, 4.512, 21.904], [1.431, 6.259, 23.722], [3.873, 6.262, 23.658], [3.058, 4.692, 15.605], [6.678, 9.762, 23.709], [4.882, 2.801, 20.003], [0.865, 3.358, 15.031], [9.075, 4.517, 21.699], [3.827, 4.515, 21.702], [9.119, 6.261, 23.663], [9.996, 2.764, 20.029], [1.106, 8.006, 21.903], [8.848, 8.07, 19.579], [5.239, 9.762, 22.186], [7.489, 5.452, 16.97], [9.82, 0.633, 17.822], [6.356, 8.012, 21.892], [7.918, 0.224, 12.158], [10.493, 2.049, 16.477], [8.696, 4.591, 15.628], [6.098, 6.118, 15.512], [6.751, 5.552, 13.187], [1.67, 0.995, 12.641], [6.161, 1.157, 18.212], [6.597, 8.268, 14.887], [3.18, 2.484, 15.022], [4.477, 7.006, 11.798], [9.356, 3.513, 13.929], [10.3, 9.644, 20.085], [3.43, 9.252, 13.033], [8.326, 1.09, 19.336], [4.088, 7.865, 14.976], [7.974, 3.732, 12.226]]}, "structure_after_r2SCAN": {"cell_angstrom": [10.5, 10.5, 29.0], "elements": "O O O O O Si Si O O O O O O O Si O O Si O O O Si Si Si Si O O Si O O O Si O Si O O O O O O O Si O O O Si O Si O O Si Si O O Si O Si O O Si Si O O O Si O Si O O Si O Si O O O O Hf Hf O Hf Hf O O O O O O O O Hf O O Hf Hf O Hf O Hf Hf O O O Hf O Hf Hf O Hf O Hf O O O O Hf O Hf Hf O Hf O Hf O Hf O O O O O O O O O O O O O O O Hf Hf Hf O O O Ag O O Ag Ag O Dy Dy O Dy O Ag Dy O O", "tags": "0001000011000001111000010111010011111001001001101011111011010011100111102112122122111112222121222111112112221121221212221112111222121122212121121111111111111111", "positions_angstrom": [[8.595, 2.858, 5.278], [7.49, 2.323, 7.588], [4.572, 2.184, 7.872], [2.941, 0.389, 14.536], [8.938, 7.068, 8.529], [7.246, 3.088, 6.179], [4.482, 1.883, 6.283], [7.182, 4.684, 6.462], [0.078, 6.764, 14.796], [3.52, 0.596, 9.774], [0.291, 10.341, 7.942], [3.583, 8.041, 5.826], [9.866, 8.601, 6.236], [5.073, 6.066, 6.39], [10.054, 2.414, 5.88], [10.229, 4.713, 11.758], [2.249, 5.59, 12.139], [4.732, 1.609, 9.399], [4.459, 2.859, 10.356], [5.875, 2.416, 5.599], [7.478, 7.368, 6.428], [3.532, 6.531, 6.43], [8.811, 2.454, 8.51], [5.678, 8.215, 11.368], [6.568, 6.095, 6.965], [8.84, 3.686, 9.55], [3.219, 2.551, 12.755], [4.566, 2.903, 11.959], [2.935, 6.519, 7.951], [3.509, 5.156, 9.968], [10.207, 0.818, 5.542], [3.209, 9.513, 6.414], [4.748, 4.513, 12.248], [0.516, 8.867, 11.187], [2.011, 9.153, 10.591], [5.699, 10.218, 15.702], [9.052, 1.148, 9.447], [2.65, 5.409, 5.616], [6.499, 6.269, 8.586], [6.144, 0.955, 9.977], [4.184, 0.282, 6.038], [2.167, 3.931, 6.157], [1.015, 5.676, 9.725], [8.343, 9.506, 8.055], [10.048, 2.59, 7.49], [7.648, 6.894, 9.55], [5.784, 1.91, 12.398], [9.527, 10.202, 8.952], [8.162, 5.897, 10.697], [0.786, 3.398, 5.454], [3.778, 5.616, 11.504], [5.398, 1.063, 16.558], [9.897, 9.174, 10.099], [4.601, 8.67, 10.054], [0.861, 5.838, 11.341], [2.064, 4.099, 7.792], [3.342, 9.491, 9.603], [5.119, 2.372, 15.665], [1.741, 9.798, 5.818], [8.744, 4.438, 10.971], [8.673, 8.107, 7.26], [3.147, 9.31, 8.016], [0.372, 7.342, 11.676], [6.557, 7.753, 12.736], [9.147, 10.522, 13.112], [3.262, 2.797, 5.753], [2.335, 5.307, 8.862], [6.975, 8.126, 10.301], [5.514, 9.82, 12.004], [6.391, 0.622, 11.588], [9.64, 1.434, 13.661], [0.245, 10.005, 6.352], [3.722, 2.949, 23.43], [7.856, 3.939, 18.105], [10.135, 8.252, 17.777], [1.28, 2.948, 23.49], [0.792, 10.277, 18.292], [2.429, 4.697, 23.065], [8.929, 8.197, 21.476], [4.116, 6.4, 16.096], [10.341, 6.447, 21.966], [8.97, 9.952, 23.426], [5.265, 6.587, 19.887], [2.859, 6.053, 19.102], [8.793, 9.467, 14.307], [3.84, 0.642, 17.141], [1.232, 9.568, 16.291], [8.969, 2.952, 23.428], [6.528, 2.949, 23.483], [2.428, 1.197, 23.064], [6.209, 1.2, 21.665], [4.339, 8.081, 17.357], [7.675, 4.699, 23.057], [4.449, 4.909, 19.294], [1.28, 9.946, 23.489], [10.343, 2.949, 21.96], [8.932, 1.206, 21.472], [9.887, 8.342, 15.697], [4.061, 1.167, 19.199], [8.004, 6.469, 18.568], [5.193, 5.223, 17.498], [2.112, 8.67, 18.916], [2.428, 8.196, 23.066], [8.141, 7.516, 16.078], [3.244, 9.535, 15.916], [5.091, 6.45, 21.956], [6.205, 4.7, 21.666], [7.676, 8.198, 23.058], [0.062, 9.881, 12.401], [0.979, 5.3, 15.784], [3.681, 1.2, 21.478], [10.277, 6.494, 19.88], [6.529, 6.45, 23.482], [3.722, 9.952, 23.436], [1.166, 6.913, 18.463], [3.68, 8.203, 21.479], [4.01, 8.133, 19.309], [7.678, 1.2, 23.056], [0.957, 1.198, 21.674], [10.344, 9.947, 21.959], [4.752, 9.908, 19.811], [9.278, 4.677, 19.209], [2.117, 1.089, 18.932], [5.091, 2.949, 21.957], [7.564, 9.689, 19.099], [2.023, 6.87, 16.616], [0.225, 5.15, 17.653], [0.955, 4.7, 21.679], [1.282, 6.447, 23.496], [3.724, 6.45, 23.432], [2.986, 4.804, 15.501], [6.53, 9.95, 23.484], [4.743, 2.977, 19.786], [0.81, 3.48, 14.852], [8.926, 4.705, 21.473], [3.678, 4.703, 21.476], [8.97, 6.448, 23.437], [9.898, 2.937, 19.813], [0.957, 8.194, 21.677], [8.715, 8.238, 19.357], [5.09, 9.95, 21.96], [7.347, 5.57, 16.81], [9.695, 0.8, 17.597], [6.207, 8.2, 21.667], [7.925, 0.266, 12.044], [10.484, 2.177, 16.309], [8.534, 4.666, 15.481], [5.983, 6.279, 15.349], [6.806, 5.545, 13.186], [1.561, 1.12, 12.601], [6.064, 1.328, 18.019], [6.531, 8.406, 14.749], [3.13, 2.592, 14.92], [4.474, 7.022, 11.722], [9.276, 3.545, 13.85], [10.156, 9.831, 19.86], [3.328, 9.365, 12.864], [8.21, 1.268, 19.121], [3.998, 8.029, 14.787], [7.938, 3.71, 12.128]]}, "notes_on_the_results": {"known_limit": "Where our DFT code holds a lanthanide's 4f shell in the core, it uses pslibrary's PAW files with an added f projector. That projector was set by agreement with VASP, so a repeat in VASP isn't wholly independent. "}, "run_times": ["melt and quench of 2 cells with the learned potential PET-MAD, 64 runs (160 atoms): 2,062 to 4,887 s each on 4 vCPUs (AMD EPYC, Intel Xeon).", "r²SCAN relaxation in our DFT code, 120 runs (160 atoms): 135 to 909 s each on 16 vCPUs (AMD EPYC, Intel Xeon).", "HSE06 single point in our DFT code, 3 runs (160 atoms): 547 to 818 s each on 16 vCPUs (AMD EPYC)."]}